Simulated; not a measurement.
{"formula": "PdSe2", "space_group": "Pbca", "property": "dilute substitutional solute", "of": {"solute": "Cu"}, "method": {"name": "r²SCAN+rVV10 supercell, relaxed in a fixed cell and corrected for its strain", "program": "dft", "known_error": "In pure non-magnetic metals, plain r²SCAN missed 22 measured heats of solution by 0.13 eV on average and up to 0.5, 32 changes of volume by 0.6 Å³ and up to 3.8, with transition metals' the worst, and 18 bindings with a vacancy by 0.07 eV and up to 0.2, and all three heats at saturation were 0.3 to 0.7 eV too high; no compound was checked."}, "notes": ["One atom of Cu took the place of one of Pd or Se in a supercell of 48 atoms that repeats every 11.3 Å, and the atoms were relaxed in the fixed cell. Each of two unlike sites was calculated.", "No site between the atoms was calculated. Each relaxation kept its starting symmetry, so a lower form with less would have been missed. Zero-point motion and the entropy of vibrations are left out.", "The remaining notes are on the crystal's structure and ground state.", "A real form can lie above another if it is made at high pressure or temperature. DFT can also misrank two forms, as r²SCAN puts rutile above anatase, and hcp Co above bcc."], "caution": "Some of these results are doubtful; see the notes after them.", "structure": {"cell": {"a": 5.772, "b": 5.899, "c": 7.706}, "sites": [["Pd", "4a", 0, 0, 0], ["Se", "8c", 0.1116, 0.1186, 0.4063]], "relaxed_in": "r²SCAN+rVV10", "starting_structure": "a measured one from the Crystallography Open Database"}, "values": {"replaces": "Pd", "heat_of_solution_from_its_element_eV": -0.15, "chemical_potential_of_the_replaced_atom_for_that_heat_from_its_element_eV": -0.94, "heat_of_solution_at_saturation_eV": 0.29, "change_of_volume_Å3_per_solute_atom": -1.8, "solute_moment_μB": 0.2}, "ground_state": {"method": "r²SCAN+rVV10", "program": "dft", "energy_above_hull_meV_per_atom": 9, "magnetic_order": "none"}, "notes_on_the_results": {"notes": ["Its heat of solution on Pd is −0.15 eV, counted from fcc Cu (space group Fm-3m), so dissolving it gives off heat. That is for the growth of the host that favours the solute most, with a chemical potential, counted from the element at 0 K, of −0.94 eV for Pd, in equilibrium with elemental Se. It would be 1.95 eV on Se, in the growth that favours each. At saturation the heat on Pd is 0.29 eV, with chemical potentials, counted from the elements at 0 K, of −0.32 eV for Cu and −0.82 eV for Pd, in equilibrium with solid CuSe₂ from the Materials Project. The higher that is, the less dissolves.", "Relaxing moves the nearest atoms: 4 Se by 0.01 Å inwards on average. By the cell's stress and the host's bulk modulus, each atom of Cu would shrink the crystal by 1.8 Å³, or 8% of a mean atom's volume. The Cu has a moment of 0.21 μB. A real solute's may fluctuate or be screened, which this calculation can't show, and its size and heat depend on it.", "Only the neutral solute was calculated. The host's bands only touch or overlap slightly, so the real crystal may have a gap, and a charged solute may then cost less.", "The remaining notes are on the crystal's structure and ground state.", "The crystal lies 9 meV per atom above another structure of this formula, one built by analogy with a form of PtSe₂, in space group P-3m1.", "The ground state's bands, in r²SCAN+rVV10, touch or overlap only slightly, and that functional can close a real gap."]}, "run_times": {"this_property": ["Choice of a supercell: 2 s on 16 vCPUs (Intel Xeon).", "r²SCAN+rVV10 single point, 7 runs: from 14 s (12 atoms, 500 k-points) to 6.0 min (48 atoms, 5×5×5 k-mesh, spin-polarised) on 16 vCPUs, summing to 14 min.", "r²SCAN+rVV10 relaxation in a fixed cell, 5 runs (48 atoms, 16 k-points): from 42 s (5 steps) to 1.9 min (9 steps) on 16 vCPUs (AMD EPYC), summing to 6.0 min.", "Together these used 5.3 vCPU-hours.", "Its runs, timed or not, include those on the perfect crystal, but not any shared ones behind its elements' energies and its competing phases."]}}